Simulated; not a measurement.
{"material": "WSeTe on PtSTe", "family": "stacked monolayers of transition-metal dichalcogenides", "design": {"first": "PtSTe", "second": "WSeTe"}, "what": "The band offsets of one monolayer on another. The barrier for an electron is the second sheet's conduction edge less the first's, and for a hole the first's valence edge less the second's. Where a sheet's two faces are of different elements, the one named last faces the other sheet. A polar sheet's free structure may be given either way up. No sheet's stability was tested. Structures are Cartesian, in Å.", "method": "Each free sheet is relaxed in r²SCAN+rVV10 within its structure type, after a rough relaxation in PBEsol. Its band edges against the vacuum are HSE06's, with r²SCAN's shift by spin–orbit coupling. A slightly strained common cell, relaxed in r²SCAN+rVV10, adds the dipole that joining makes. It stands for a twisted or incommensurate stack, on which the spacing and binding depend. The sheets' mixing of states and screening of each other are left out, as are excitons, and an alloy is one ordered cell. All is in VASP, without spin polarisation.", "check_against_measurements": {"summary": "Five measured barriers for electrons, all between dichalcogenides of Mo, W or Pt, were missed by 0.07 eV on average, and the difference between two that share a sheet by 0.13 eV, against 0.29 for predicting no change. Three are differences of excitons' energies that neglect their binding, so are probably too small (Baranowski 2017, Catanzaro 2023, Zhao 2024), one is converted from a valence offset (Li 2021, with Goryca 2019's gaps), and the only one from tunnelling spectra was missed by 0.26 eV (Zhang 2025). No polar sheet, no sheet of Zr, Hf or Pd, and no gap or binding energy was checked.", "properties": {"barrier for electrons": {"bar": "missed, with only five measured junctions and four independent changes, where it asks for six of each (their error in a change was 0.13 eV, against 0.29 for predicting none)", "least_change_taken_as_resolved": "0.3 eV"}}, "failed": {"barrier for holes": "an error in a change of 1.12 eV, against a bar of 0.35 and 1.07 for predicting no change, mostly through three doubtful measurements among nine"}}, "caution": "Some of these results are doubtful; see the notes after them.", "first": {"name": "PtSTe", "formula": "PtTeS", "structure_type": "octahedra, like CdI₂", "edges_against_the_facing_vacuum_eV": {"r2SCAN": {"valence": -4.989, "conduction": -3.911}, "HSE06": {"valence": -5.158, "conduction": -3.717}, "HSE06_with_spin_orbit_shift": {"valence": -4.976, "conduction": -3.746}}, "edges_in_this_cell's_zone": ["Γ", "K"], "gap_eV": 1.23, "least_direct_gap_eV": 1.786, "vacuum_rise_from_far_to_facing_side_eV": -1.621, "before_relaxing": {"symbols": ["S", "Pt", "Te"], "cell": [[3.4463, 0.0, 0.0], [-1.72315, 2.984583, 0.0], [0.0, 0.0, 17.243592]], "positions": [[-0.0, 1.989722, 7.0], [0.0, 0.0, 8.359818], [1.72315, 0.994861, 10.243592]]}, "relaxed": {"symbols": ["S", "Pt", "Te"], "cell": [[3.755893, 0.0, 0.0], [-1.877947, 3.252699, 0.0], [0.0, 0.0, 16.6527]], "positions": [[-0.0, 2.168466, 7.0], [-0.0, 0.0, 8.208981], [1.877947, 1.084233, 9.6527]]}}, "second": {"name": "WSeTe", "formula": "WTeSe", "structure_type": "trigonal prisms, like MoS₂", "edges_against_the_facing_vacuum_eV": {"r2SCAN": {"valence": -4.731, "conduction": -3.255}, "HSE06": {"valence": -4.903, "conduction": -3.104}, "HSE06_with_spin_orbit_shift": {"valence": -4.648, "conduction": -3.154}}, "edges_in_this_cell's_zone": ["K", "K"], "gap_eV": 1.493, "least_direct_gap_eV": 1.493, "vacuum_rise_from_far_to_facing_side_eV": -0.772, "before_relaxing": {"symbols": ["Se", "W", "Te"], "cell": [[3.3667, 0.0, 0.0], [-1.68335, 2.915648, 0.0], [0.0, 0.0, 17.626594]], "positions": [[-0.0, 1.943765, 7.0], [0.0, 0.0, 8.681272], [-0.0, 1.943765, 10.626594]]}, "relaxed": {"symbols": ["Se", "W", "Te"], "cell": [[3.420132, 0.0, 0.0], [-1.710066, 2.961921, 0.0], [0.0, 0.0, 17.471381]], "positions": [[-0.0, 1.974614, 7.0], [-0.0, 0.0, 8.614194], [-0.0, 1.974614, 10.471381]]}}, "alignment": "type II, with electrons in PtSTe and holes in WSeTe, 1.00 eV apart", "barriers_from_first_into_second_eV": {"electron": 0.498, "hole": -0.235}, "stack": {"principal_strains": [[0.0164, 0.0164], [-0.0156, -0.0156]], "spacing_A": 3.961, "rigid_binding_meV_per_A2": 15.86, "rise_of_second_sheet_by_the_dipole_eV": -0.094, "before_relaxing": {"symbols": ["S", "Pt", "Te", "S", "Pt", "Te", "S", "Pt", "Te", "S", "Pt", "Te", "S", "Pt", "Te", "S", "Pt", "Te", "S", "Pt", "Te", "Se", "W", "Te", "Se", "W", "Te", "Se", "W", "Te", "Se", "W", "Te", "Se", "W", "Te", "Se", "W", "Te", "Se", "W", "Te", "Se", "W", "Te", "Se", "W", "Te"], "cell": [[10.100071, 0.0, 0.0], [-5.050034, 8.746918, 0.0], [0.0, 0.0, 23.706081]], "positions": [[4.328602, 0.83304, 7.0], [6.492903, 1.24956, 8.208981], [5.050035, 2.91564, 9.6527], [3.607169, 4.581719, 7.0], [5.771469, 4.998239, 8.208981], [4.328602, 6.664319, 9.6527], [0.721434, 2.0826, 7.0], [2.885735, 2.499119, 8.208981], [1.442868, 4.1652, 9.6527], [2.885735, 8.330398, 7.0], [0.0, 0.0, 8.208981], [8.657203, 1.66608, 9.6527], [1e-06, 5.831279, 7.0], [2.164302, 6.247798, 8.208981], [0.721434, 7.913879, 9.6527], [7.214336, 3.332159, 7.0], [-0.721433, 3.748679, 8.208981], [-2.1643, 5.414759, 9.6527], [-3.607167, 7.080839, 7.0], [-1.442866, 7.497358, 8.208981], [2.164301, 0.416521, 9.6527], [-1.373345, 5.029399, 16.706081], [-3.05669, 6.001279, 15.091887], [-1.373345, 5.029399, 13.2347], [1.993346, 5.029399, 16.706081], [0.310001, 6.001279, 15.091887], [1.993346, 5.029399, 13.2347], [5.360036, 5.029399, 16.706081], [3.676691, 6.001279, 15.091887], [5.360036, 5.029399, 13.2347], [0.31, 2.11376, 16.706081], [-1.373345, 3.085639, 15.091887], [0.31, 2.11376, 13.2347], [3.67669, 2.11376, 16.706081], [1.993345, 3.085639, 15.091887], [3.67669, 2.11376, 13.2347], [7.043381, 2.11376, 16.706081], [5.360036, 3.085639, 15.091887], [7.043381, 2.11376, 13.2347], [-3.056689, 7.945038, 16.706081], [0.31, 0.17, 15.091887], [-3.056689, 7.945038, 13.2347], [0.310001, 7.945038, 16.706081], [3.67669, 0.17, 15.091887], [0.310001, 7.945038, 13.2347], [3.676691, 7.945038, 16.706081], [7.04338, 0.17, 15.091887], [3.676691, 7.945038, 13.2347]]}, "relaxed": {"symbols": ["S", "Pt", "Te", "S", "Pt", "Te", "S", "Pt", "Te", "S", "Pt", "Te", "S", "Pt", "Te", "S", "Pt", "Te", "S", "Pt", "Te", "Se", "W", "Te", "Se", "W", "Te", "Se", "W", "Te", "Se", "W", "Te", "Se", "W", "Te", "Se", "W", "Te", "Se", "W", "Te", "Se", "W", "Te", "Se", "W", "Te"], "cell": [[10.100071, 0.0, 0.0], [-5.050034, 8.746918, 0.0], [0.0, 0.0, 24.067305]], "positions": [[4.327865, 0.833075, 7.000681], [6.492875, 1.250212, 8.183563], [5.051865, 2.917628, 9.592116], [3.607665, 4.582806, 7.0], [5.772045, 4.9977, 8.182025], [4.329614, 6.659772, 9.589636], [0.722281, 2.083422, 7.001942], [2.886589, 2.500413, 8.183856], [1.44187, 4.162405, 9.587306], [2.885332, 8.330673, 7.001534], [-1e-06, -9.6e-05, 8.186225], [8.656128, 1.666284, 9.589955], [2.4e-05, 5.831106, 7.00235], [2.165555, 6.245701, 8.183036], [0.724981, 7.9135, 9.58226], [7.215451, 3.331376, 7.000463], [-0.72275, 3.749004, 8.184842], [-2.169369, 5.416979, 9.58627], [-3.606837, 7.080081, 7.001051], [-1.442426, 7.498414, 8.18342], [2.16663, 0.420244, 9.588139], [-1.374256, 5.02797, 17.066391], [-3.05611, 5.999501, 15.431627], [-1.36861, 5.027315, 13.552777], [1.994243, 5.029221, 17.065913], [0.31117, 6.00086, 15.435856], [1.995667, 5.034344, 13.550867], [5.359432, 5.028645, 17.064267], [3.678819, 6.002784, 15.430672], [5.361419, 5.028917, 13.542941], [0.309702, 2.113384, 17.065173], [-1.372829, 3.083865, 15.43111], [0.311524, 2.114304, 13.546021], [3.675586, 2.114473, 17.064855], [1.993544, 3.086543, 15.43047], [3.674229, 2.112788, 13.545433], [7.041738, 2.114229, 17.064859], [5.3592, 3.08573, 15.428862], [7.041156, 2.113301, 13.545581], [-3.058449, 7.944067, 17.065781], [0.310222, 0.170345, 15.430515], [-3.056637, 7.94052, 13.549496], [0.30879, 7.945546, 17.067305], [3.674385, 0.170588, 15.433547], [0.306599, 7.944976, 13.557474], [3.6764, 7.945371, 17.065473], [7.043318, 0.171102, 15.43279], [3.675055, 7.947733, 13.547799]]}}, "notes_on_the_results": {"warnings": ["One barrier is too near zero for this method to settle the type of alignment."]}, "run_times": ["r²SCAN+rVV10 relaxation of a free sheet in VASP, on 8×8 k-points (3 atoms): 341 s on 16 vCPUs (Intel Xeon).", "r²SCAN and HSE06 bands of a free sheet in VASP, on 12×12 k-points (3 atoms): 122 s on 16 vCPUs (AMD EPYC).", "r²SCAN bands of a free sheet with spin–orbit coupling in VASP, on 24×24 k-points (3 atoms): 206 s on 16 vCPUs (Intel Xeon).", "r²SCAN+rVV10 relaxation of a free sheet in VASP, on 9×9 k-points (3 atoms): 325 s on 16 vCPUs (Intel Xeon).", "r²SCAN and HSE06 bands of a free sheet in VASP, on 18×18 k-points (3 atoms): 241 s on 16 vCPUs (Intel Xeon).", "r²SCAN bands of a free sheet with spin–orbit coupling in VASP, on 36×36 k-points (3 atoms): 333 s on 16 vCPUs (AMD EPYC).", "r²SCAN+rVV10 search for the stack's spacing in VASP, on 2×2 k-points (48 atoms): 3,100 s on 16 vCPUs (AMD EPYC).", "r²SCAN+rVV10 relaxation of the stack in VASP, on 2×2 k-points (48 atoms): 1,578 s on 16 vCPUs (AMD EPYC).", "r²SCAN+rVV10 energy and dipole of the stack in VASP, on 2×2 k-points (48 atoms): 556 s on 16 vCPUs (AMD EPYC).", "r²SCAN+rVV10 energy and dipole of the stack's lower sheet in VASP, on 2×2 k-points (21 atoms): 330 s on 16 vCPUs (AMD EPYC).", "r²SCAN+rVV10 energy and dipole of the stack's upper sheet in VASP, on 2×2 k-points (27 atoms): 541 s on 16 vCPUs (AMD EPYC)."]}